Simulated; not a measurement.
{"what": "the C 1s and Si 2p XPS lines at a defect", "defect": "interstitial H", "place": "5.2 Å into the 4H-SiC from interface 1, the Si face, (0001), of 4H-SiC under Al₂O₃", "stack": "Al₂O₃ on 4H-SiC(0001)", "model": "The clean cell has 285 atoms and is 11.1 × 11.1 Å in the plane. It repeats 12 Å of 4H-SiC and 12 Å of amorphous Al₂O₃, with no vacuum. The cell is a periodic stack of 12 Å of 4H-SiC(0001), at its own r²SCAN lattice in the plane, and 12 Å of amorphous Al₂O₃, of about 3.1 g/cm³. The channel's two faces have 13 Si–O, 7 C–Al, 6 C–O, 2 C–H and 2 Si–H bonds. The film has just enough oxygen to close every shell. The learned potentials NEP89 and PET-MAD melted the film and cooled it over about 90 ps, with restraints that kept the faces' chosen bonds, the layers and a small dipole, and kept it from crystallising. It was chosen from several such quenches for a clean gap and a weak field in the channel, in r²SCAN. r²SCAN made and undid 12 defects in it, to let it settle, and relaxed its atoms and its period. A real interface has many local structures, and this is only one model. The disorder of so small a cell leaves a built-in field of about 0.9 V/nm in the film, in HSE06, which shifts its levels with depth.", "method": "XPS binding energies by ΔSCF in VASP 6.6.1, with plane waves to 420 eV and PAW potentials, in the screened hybrid HSE06, the meta-GGA r²SCAN and the GGA PBEsol, each self-consistent. A binding energy is the total energy with one core electron taken from one atom, less the ground state's, with the atoms held. The valence electrons relax about the hole. The hole is spherical and has no spin, and the other core electrons are frozen, so there are no multiplets, spin–orbit splittings, satellites or widths. The structures were relaxed beforehand in our DFT code's HSE06. The runs have the one k-point (¼, ¼, ¼). The electron leaves the cell, and the hole's periodic images are removed by this study's own solution of Komsa and Pasquarello's model, with the layers' calculated optical permittivities. That leaves a lone hole at its nearest interface, with the thick layer on each side going on for ever, and with any layer of under 8.5 Å between them as it is. No layer has free carriers. The defect has the lowest form that a search found near its site, from starts that were built by rule or proposed by learned potentials. It's named as it was built, and its bonds show what it became. Only a few of the added and near atoms have a hole. Most near ones were picked for a bond to an added atom or for the largest change of their potential in our DFT code, so they aren't typical. Each charge has the spin that a search for lower electronic states found in our DFT code, and keeps it with the hole. Of the charges that stayed at the defect, those given are up to three that HSE06 has lowest as the Fermi level crosses the gap of 4H-SiC, with the one at its top, and the neutral one of a bare O vacancy. None under −4 was tried, and those over +4 only for some impurities and added protons. The defect's own images are removed by that model too, with static permittivities, and its cell is lined up with the clean stack at the far atoms. The PAW files are Al_GW, C, H, O and Si_GW. VASP's warning from BRMIX comes once, as a charged cell's run starts from neutral atoms' densities, and is harmless there. Where mixing didn't settle, a run went on by direct minimisation, and any error from FEXCP is that first try's.", "known_errors": "Against measurements, this study's HSE06 values (r²SCAN's at metals) were off on average by 0.32 eV (28.4%) in 55 shifts of atoms at interfaces or defects (with the right sign in 50 of the 51 of 0.3 eV or more), 0.33 eV (12.1%) in 16 shifts between layers (with the right sign in 16 of the 16 of 0.3 eV or more) and 0.42 eV (42% of a typical shift of 1 eV) in 38 lines counted from another element's or from a metal's Fermi level. Our marks are 25% with nine right signs in ten for each of the first two groups, and 0.5 eV for the third. By those, the first misses. Without GeO₂'s values, whose miss led us to change Ge's PAW file, the first group was 0.29 eV (26.6%) off, and the first misses. 49 more measured values have no calculated one. A measured peak's assignment to a bonding is itself often inferred, and some were measured on another shell, as Ga's and Ge's 3d. Of the shifts in the first two groups, Si's 36 were 0.20 eV (10.8%) off. As a test of the frozen core, HSE06's shifts between gas molecules were set against all-electron ΔSCF in PySCF: C 1s was, on average over 6 shifts, 0.09 eV (2%) off, mostly too large; Si 2p was, on average over 5 shifts, 0.26 eV (12%) too large. In r²SCAN, a cell of twice the area moved six shifts in three clean stacks by up to 0.04 eV (4% of a shift of 1 eV), and a 4 × 4 mesh of k-points by up to 0.01. A shift between two layers includes this model's interface dipole. Its error can only be judged from the band offsets, which have the functional's own error too. In our DFT code's HSE06 its barrier for holes from 4H-SiC into amorphous Al₂O₃, at its (0001) face, is 0.25 eV (14%) under one laboratory's measurement. Over this study's defects the size checks average 0.02, 0.03 and 0.07 eV at charges 0, ±1 and ±2 (about 9, 3 and 6% of the initial-state changes), though far-reaching forms have none. At ±3 and ±4, where few have one, the correction for the defect's images averages 0.4 eV (25%). No higher charge has one, so those are the least sure. ", "conventions": "A shift is positive where the binding energy is higher, and counts from a layer's mean line in the clean stack: C 1s and Si 2p from that of the 4H-SiC. A mean line is that of the layer's regular inner atoms, with their mean initial state and the mean screening of up to three of them. A shift's initial-state part is that of the core's Kohn–Sham level in the ground state, and its final-state part is the rest, which comes from how the hole is screened. Each binding energy is calculated as a difference from the same line in a gas, and put on an absolute scale by the measured C 1s at 290.91 eV in CH₄ (as given in Huang, J. Chem. Theory Comput., 20, 7990, 2024) and Si 2p at 107.3 eV in SiH₄ (as given in Ozaki, arXiv:1607.05544, 2016). A shift uses no measured value. The valence edge of 4H-SiC is its bulk's, at the layer's middle in the clean stack, in each functional's own bands, and a crystal's includes spin–orbit coupling. Its distance from this cell's last filled level is our DFT code's, with r²SCAN's for PBEsol. A measurement from the Fermi level is higher by that level's height over the edge. An IAO charge is an atom's charge in our DFT code's intrinsic atomic orbitals, in HSE06, without the hole. Atoms keep their numbers in the clean stack. A depth counts from the plane that divides two layers, which an interface's own atoms can lie on either side of. Interface 1 is the Si face, (0001), of 4H-SiC under Al₂O₃. Interface 2 is the C face, (000-1), of 4H-SiC under Al₂O₃. Added atoms follow the last. A change is an atom's binding energy with the defect, less its own in the clean stack. Places in Å count from the defect's centre, with z across the layers. A size check is what a cell of twice the area, relaxed again, would add to a line's initial-state part, going by the potential at that atom in our DFT code's HSE06. The values don't include it.", "mean_lines_of_the_clean_stack": [{"line": "Si 2p", "layer": "4H-SiC", "inner_atoms": 45, "of_which_a_hole_counts_in_the_mean": 1, "shift_eV": "the zero", "Si 2p binding energy from the valence edge of 4H-SiC, eV": {"HSE06": 99.23, "r²SCAN": 99.61, "PBEsol": 99.81}, "standard_deviation_of_their_initial_state_shifts_in_PBEsol_eV": 0.06, "slope_of_the_layer's_initial_state_shifts_along_z_in_PBEsol_eV_per_nm": -0.2, "part of the line that is screening by the other layers, in the continuum model, eV": 0.04}, {"line": "C 1s", "layer": "4H-SiC", "inner_atoms": 45, "of_which_a_hole_counts_in_the_mean": 1, "shift_eV": "the zero", "C 1s binding energy from the valence edge of 4H-SiC, eV": {"HSE06": 281.5, "r²SCAN": 281.82, "PBEsol": 282.26}, "standard_deviation_of_their_initial_state_shifts_in_PBEsol_eV": 0.08, "slope_of_the_layer's_initial_state_shifts_along_z_in_PBEsol_eV_per_nm": -0.2, "part of the line that is screening by the other layers, in the continuum model, eV": 0.04}], "the_same_atoms_in_the_clean_stack": [{"atom": "C99", "place": "4.0 Å into the 4H-SiC from interface 1", "bonds_angstrom": {"Si112": 1.887, "Si117": 1.887, "Si113": 1.89, "Si84": 1.894}, "iao_charge": -1.05, "C 1s shift, eV": {"HSE06": 0.04, "r²SCAN": 0.04, "PBEsol": 0.04}, "parts_of_PBEsol's_shift_eV": {"initial_state": 0.01, "final_state": 0.03}}, {"atom": "Si84", "place": "5.9 Å into the 4H-SiC from interface 1", "bonds_angstrom": {"C66": 1.884, "C70": 1.885, "C69": 1.89, "C99": 1.894}, "iao_charge": 1.06, "Si 2p shift, eV": {"HSE06": 0.01, "r²SCAN": 0.01, "PBEsol": 0.0}, "parts_of_PBEsol's_shift_eV": {"initial_state": 0.01, "final_state": -0.01}}, {"atom": "Si117", "place": "3.3 Å into the 4H-SiC from interface 1", "bonds_angstrom": {"C102": 1.885, "C99": 1.887, "C96": 1.892, "C132": 1.904}, "iao_charge": 1.05, "Si 2p shift, eV": {"HSE06": 0.03, "r²SCAN": 0.03, "PBEsol": 0.03}, "parts_of_PBEsol's_shift_eV": {"initial_state": 0.0, "final_state": 0.03}}], "with_the_defect": [{"charge": "+1", "net_spin_moment_mu_B": 0, "Fermi levels at which our DFT code's HSE06 has it lowest of the charges that stayed at the defect, in eV over the valence edge of 4H-SiC where that layer comes nearest, in a gap of 3.13 eV": [0.0, 1.79], "place": "4.6 Å into the 4H-SiC from interface 1", "new_bonds_angstrom": {"Si84–H286": 1.76, "C99–H286": 1.11}, "atoms_with_a_hole": [{"atom": "C99", "which": "bonded to the added H", "place": "3.9 Å into the 4H-SiC from interface 1", "bonds_angstrom": {"H286": 1.113, "Si112": 1.933, "Si113": 1.941, "Si117": 1.943}, "iao_charge": -1.01, "C 1s shift, eV": {"HSE06": 1.53, "r²SCAN": 1.54, "PBEsol": 1.41}, "parts_of_PBEsol's_shift_eV": {"initial_state": 1.39, "final_state": 0.02}, "change_eV": {"HSE06": 1.49, "r²SCAN": 1.5, "PBEsol": 1.37}, "parts_of_PBEsol's_change_eV": {"initial_state": 1.38, "final_state": -0.01}, "size_check_eV": 0.02}, {"atom": "Si84", "which": "bonded to the added H", "place": "6.1 Å into the 4H-SiC from interface 1", "bonds_angstrom": {"H286": 1.764, "C70": 1.833, "C69": 1.834, "C66": 1.874}, "iao_charge": 1.13, "Si 2p shift, eV": {"HSE06": 1.16, "r²SCAN": 1.11, "PBEsol": 1.03}, "parts_of_PBEsol's_shift_eV": {"initial_state": 1.1, "final_state": -0.07}, "change_eV": {"HSE06": 1.16, "r²SCAN": 1.11, "PBEsol": 1.03}, "parts_of_PBEsol's_change_eV": {"initial_state": 1.09, "final_state": -0.06}, "size_check_eV": -0.02}, {"atom": "Si117", "which": "3.0 Å from the defect's centre", "place": "3.4 Å into the 4H-SiC from interface 1", "bonds_angstrom": {"C102": 1.868, "C96": 1.873, "C132": 1.89, "C99": 1.943}, "iao_charge": 1.09, "Si 2p shift, eV": {"HSE06": 0.93, "r²SCAN": 0.9, "PBEsol": 0.83}, "parts_of_PBEsol's_shift_eV": {"initial_state": 0.8, "final_state": 0.03}, "change_eV": {"HSE06": 0.9, "r²SCAN": 0.88, "PBEsol": 0.8}, "parts_of_PBEsol's_change_eV": {"initial_state": 0.8, "final_state": 0.0}, "size_check_eV": 0.04}], "near_atoms_angstrom": {"H286": [0.0, 0.0, 0.0], "C99": [0.85, 0.22, 0.69], "Si84": [0.97, 0.25, -1.45], "C66": [-0.78, -0.25, -1.88], "Si113": [-0.41, 1.54, 1.35], "Si112": [0.48, -1.55, 1.35], "C95": [-2.07, 0.98, 0.65], "C94": [-1.22, -1.98, 0.66], "Si80": [-2.08, 0.99, -1.25], "Si79": [-1.22, -1.99, -1.23], "Si109": [-2.52, -0.76, 1.29], "Si117": [2.63, 0.74, 1.26], "C70": [1.35, 1.99, -1.89], "C69": [2.22, -1.01, -1.92], "C92": [0.05, 3.21, 0.64], "C98": [1.77, -2.71, 0.64], "Si77": [0.05, 3.21, -1.25]}, "PBEsol's initial-state changes of the near atoms' lines, with no hole, eV": {"C99 1s": 1.38, "Si84 2p": 1.09, "C66 1s": 0.64, "Si113 2p": 0.59, "Si112 2p": 0.58, "C95 1s": 0.46, "C94 1s": 0.46, "Si80 2p": 0.43, "Si79 2p": 0.42, "Si109 2p": 0.36, "Si117 2p": 0.8, "C70 1s": 0.54, "C69 1s": 0.53, "C92 1s": 0.4, "C98 1s": 0.39, "Si77 2p": 0.4}}, {"charge": "−1", "net_spin_moment_mu_B": 0, "Fermi levels at which our DFT code's HSE06 has it lowest of the charges that stayed at the defect, in eV over the valence edge of 4H-SiC where that layer comes nearest, in a gap of 3.13 eV": [1.8, 3.13], "place": "5.2 Å into the 4H-SiC from interface 1", "new_bonds_angstrom": {"Si79–H286": 1.82, "Si83–H286": 1.82, "Si84–H286": 1.79, "Si112–H286": 1.8}, "atoms_with_a_hole": [{"atom": "C99", "which": "2.2 Å from the defect's centre", "place": "3.9 Å into the 4H-SiC from interface 1", "bonds_angstrom": {"Si117": 1.859, "Si113": 1.86, "Si112": 1.894, "Si84": 1.907}, "iao_charge": -1.07, "C 1s shift, eV": {"HSE06": -0.6, "r²SCAN": -0.59, "PBEsol": -0.54}, "parts_of_PBEsol's_shift_eV": {"initial_state": -0.55, "final_state": 0.01}, "change_eV": {"HSE06": -0.65, "r²SCAN": -0.64, "PBEsol": -0.58}, "parts_of_PBEsol's_change_eV": {"initial_state": -0.57, "final_state": -0.01}, "size_check_eV": 0.01}, {"atom": "Si84", "which": "bonded to the added H", "place": "5.8 Å into the 4H-SiC from interface 1", "bonds_angstrom": {"H286": 1.787, "C66": 1.895, "C69": 1.902, "C99": 1.907, "C70": 1.946}, "iao_charge": 1.06, "Si 2p shift, eV": {"HSE06": -0.52, "r²SCAN": -0.51, "PBEsol": -0.49}, "parts_of_PBEsol's_shift_eV": {"initial_state": -0.42, "final_state": -0.07}, "change_eV": {"HSE06": -0.52, "r²SCAN": -0.52, "PBEsol": -0.49}, "parts_of_PBEsol's_change_eV": {"initial_state": -0.43, "final_state": -0.06}, "size_check_eV": 0.0}, {"atom": "Si117", "which": "3.6 Å from the defect's centre", "place": "3.3 Å into the 4H-SiC from interface 1", "bonds_angstrom": {"C99": 1.859, "C102": 1.89, "C96": 1.89, "C132": 1.91}, "iao_charge": 1.06, "Si 2p shift, eV": {"HSE06": -0.38, "r²SCAN": -0.38, "PBEsol": -0.35}, "parts_of_PBEsol's_shift_eV": {"initial_state": -0.38, "final_state": 0.03}, "change_eV": {"HSE06": -0.41, "r²SCAN": -0.41, "PBEsol": -0.38}, "parts_of_PBEsol's_change_eV": {"initial_state": -0.38, "final_state": 0.0}, "size_check_eV": 0.01}], "near_atoms_angstrom": {"H286": [0.0, 0.0, 0.0], "Si84": [0.4, 1.63, -0.62], "Si112": [-0.01, -0.01, 1.81], "Si79": [-1.64, -0.49, -0.6], "Si83": [1.22, -1.19, -0.62], "C99": [0.42, 1.76, 1.29], "C98": [1.31, -1.27, 1.28], "C66": [-1.32, 1.25, -1.3], "C65": [-0.44, -1.77, -1.29], "C94": [-1.75, -0.53, 1.29], "C69": [1.74, 0.49, -1.34], "Si87": [3.4, 0.97, -0.66], "Si117": [2.12, 2.21, 1.9], "Si80": [-2.57, 2.45, -0.65], "Si113": [-0.86, 2.96, 1.89], "Si111": [0.86, -2.97, 1.87], "Si116": [2.99, -0.76, 1.89]}, "PBEsol's initial-state changes of the near atoms' lines, with no hole, eV": {"Si84 2p": -0.43, "Si112 2p": -0.45, "Si79 2p": -0.43, "Si83 2p": -0.43, "C99 1s": -0.57, "C98 1s": -0.54, "C66 1s": -0.55, "C65 1s": -0.55, "C94 1s": -0.54, "C69 1s": -0.54, "Si87 2p": -0.36, "Si117 2p": -0.38, "Si80 2p": -0.37, "Si113 2p": -0.38, "Si111 2p": -0.38, "Si116 2p": -0.37}}], "agreement_of_the_functionals_on_the_changes": {"margin": 0.1, "all methods": {"on_each_atom's_sign": {"agree": 6, "disagree": 0}, "on_each_pair's_order": {"agree": 14, "disagree": 0, "too_close_to_tell": 1}}, "r²SCAN against HSE06": {"on_each_atom's_sign": {"agree": 6, "disagree": 0}, "on_each_pair's_order": {"agree": 15, "disagree": 0}, "mean_difference": -0.00833, "mean_absolute_difference_as_percent_of_the_mean_size": 1.8, "mean_absolute_difference_in_changes_between_atoms_as_percent_of_their_mean_size": 2.3}, "PBEsol against HSE06": {"on_each_atom's_sign": {"agree": 6, "disagree": 0}, "on_each_pair's_order": {"agree": 14, "disagree": 0, "too_close_to_tell": 1}, "mean_difference": -0.0367, "mean_absolute_difference_as_percent_of_the_mean_size": 9.4, "mean_absolute_difference_in_changes_between_atoms_as_percent_of_their_mean_size": 9.3}}, "median minutes for one hole on 32 CPUs, with each functional starting from the last one's orbitals": {"PBEsol": 2.7, "r²SCAN": 3.3, "HSE06": 16.1}, "run_times": ["single points of the ground state in VASP, in PBEsol, then r²SCAN, then HSE06, 3 runs (285 to 286 atoms): 1,320 to 2,579 s each on 32 vCPUs (AMD EPYC, Intel Xeon).", "single points with a core hole in VASP, in PBEsol, then r²SCAN, then HSE06, 11 runs (285 to 286 atoms): 1,075 to 1,660 s each on 32 vCPUs (AMD EPYC, Intel Xeon)."]}